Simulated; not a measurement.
{"material": "Pm-3m ZrRh₃(111) on P4/mmm FePt(101)", "family": "joints between two conductors", "design": {"substrate": "FePt", "film": "ZrRh3", "fit": 1}, "method": "One abrupt interface between two stoichiometric slabs in vacuum, at 0 K, with the film strained to the substrate. Indices are on the axes of each space group's standard setting. Each crystal was relaxed beforehand in r²SCAN+rVV10 in VASP. The learned potential PET-MAD ranked its faces and endings, and with D3 chose the arrangement, and but for magnetic metals and some other magnets set the film's thinning and inner displacements and each slab's far face, which DFT holds as they are. r²SCAN+rVV10 in our DFT code (PAW, 480 eV, dipole correction) relaxed up to 6 Å on each side of the interface, and the same atoms of each slab alone, for up to three pairs of endings. The values are those of the pair with the highest work of separation less the cost of its two cuts, which is the potential's less what the bare slabs gain in DFT.", "check_against_measurements": {"summary": "The works were compared with published values for 30 pairs. The 6 pairs of solid elements, whose values rest on estimated surface energies, were 0.27 J/m² off (root mean square), but the 24 of a metal on a carbide, nitride or boride, mostly measured as liquid drops and then raised by 28% (the median by which the solid metals' calculated surface energies exceed their liquids' measured surface tensions), were 1.3 J/m² too high on average, and their differences hardly beat predicting none (1.15 against 1.26 J/m²). The work functions of 41 faces, nearly all of elements, were 0.31 eV off, and 0.11 eV too low on average. Works between other compounds, and the distance, are unchecked. About a fifth of the library was added after this comparison: most of its magnets, ordered alloys and semimetals, every crystal of over 24 atoms, and those with Pr, Nd or a noble gas.", "properties": {"work of separation": {"bar": "missed, with an error in a change of 1.18 J/m², against a bar of 0.45 and 1.44 for predicting no change", "least_change_taken_as_resolved": "1.45 J/m²"}, "contact potential": {"bar": "missed, with an error in a change of 0.41 eV, against a bar of 0.30 and 0.82 for predicting no change", "least_change_taken_as_resolved": "0.45 eV"}}}, "warnings": ["Nothing tests how far the two crystals would react in time, or whether this interface could be grown. Other faces, endings or oxygen contents can give very different values."], "substrate": {"formula": "FePt", "space_group": "P4/mmm", "lattice_lengths_A": [2.727, 2.727, 3.709], "face": "(101)", "cells_in_the_ending": 1, "outer_planes_before_relaxing": "FePt, FePt at 2.2 Å", "on_the_relaxed_bare_face": "each element's outermost atom lies at a depth of 0.0 Å for Fe and 0.3 Å for Pt", "bare_work_function_eV": 4.8}, "film": {"formula": "ZrRh3", "space_group": "Pm-3m", "lattice_lengths_A": [3.922, 3.922, 3.922], "face": "(111)", "cells_in_the_ending": 1, "outer_planes_before_relaxing": "ZrRh₃, ZrRh₃ at 2.3 Å", "on_the_relaxed_bare_face": "each element's outermost atom lies at a depth of 0.0 Å for Rh and 0.0 Å for Zr", "note": "The lattice lengths are the unstrained crystal's, and the bare levels the strained film's.", "bare_work_function_eV": 4.6}, "fit": "1 cell of ZrRh₃(111) on 2 of FePt(101), with [10-1] along [1-1-1], in 25.1 Å² and 48 atoms; the film is strained by −1.7% and −4.2% in the plane and +1.9% along its normal", "values": {"work_of_separation_J_per_m2": 4.63, "shortest_distance_across_A": 2.6, "contact_potential_eV": -0.2}, "standard_errors": {}, "definitions": {"work_of_separation_J_per_m2": "The energy to part the interface into two relaxed slabs, with the film still strained.", "shortest_distance_across_A": "The shortest distance between an atom of the substrate and one of the film.", "contact_potential_eV": "The film's work function less the substrate's, on the bare faces that join."}, "search": ["the learned potential PET-MAD, with D3's dispersion, relaxed 32 placings, and has a work of separation of 5.57 J/m² for this one", "FePt ends, before relaxing and in one cell of its face, in FePt, FePt at 2.2 Å", "ZrRh₃ ends, before relaxing and in one cell of its face, in ZrRh₃, ZrRh₃ at 2.3 Å", "FePt's (101) is (111) on the fcc-like axes that are often used for it", "the potential has no spin, and was given Cr in place of Fe", "in the search, ferromagnetic FePt kept its bulk's structure throughout"], "other_endings": [], "bonding": "shortest distance across 2.60 Å (Rh–Fe, the film's atom first); contacts within 1.17 times their covalent radii and 0.7 Å of both atoms' shortest: Rh–Fe 19.9 per nm² at 2.60–2.69 Å, Rh–Pt 15.9 per nm² at 2.74–2.80 Å, Zr–Pt 8.0 per nm² at 2.85 Å, Zr–Fe 4.0 per nm² at 2.94 Å", "structure": {"cell_A": [[2.727, 4.604, 0.0], [-2.727, 4.604, 0.0], [0.0, 0.0, 38.4]], "symbols": "Fe Pt Fe Pt Fe Pt Fe Pt Fe Pt Fe Pt Fe Pt Fe Pt Fe Pt Fe Pt Fe Pt Fe Pt Zr Rh Rh Rh Zr Rh Rh Rh Zr Rh Rh Rh Zr Rh Rh Rh Zr Rh Rh Rh Zr Rh Rh Rh", "substrate_atoms": 24, "positions_from_the_learned_potential_A": [[-0.0, 1.13, 6.88], [1.36, 3.43, 6.88], [-0.0, 2.75, 9.07], [-1.36, 5.05, 9.07], [0.0, 4.36, 11.27], [-1.36, 6.66, 11.27], [-0.0, 1.37, 13.47], [1.36, 3.67, 13.47], [0.0, 2.99, 15.66], [-1.36, 5.29, 15.66], [0.0, 0.0, 17.86], [1.36, 2.3, 17.86], [0.0, 5.73, 6.88], [-1.36, 3.43, 6.88], [-0.0, 7.35, 9.07], [1.36, 5.05, 9.07], [-0.0, 8.96, 11.27], [1.36, 6.66, 11.27], [-0.0, 5.98, 13.47], [-1.36, 3.67, 13.47], [0.0, 7.59, 15.66], [1.36, 5.29, 15.66], [0.0, 4.6, 17.86], [1.36, 6.91, 17.86], [0.0, 9.05, 31.51], [0.0, 4.45, 31.52], [-1.35, 6.74, 31.52], [1.36, 6.74, 31.52], [-0.0, 6.0, 29.27], [-0.0, 1.4, 29.27], [-1.37, 3.7, 29.26], [1.37, 3.7, 29.26], [-0.0, 2.95, 26.98], [0.0, 7.56, 26.98], [1.36, 5.25, 26.98], [-1.36, 5.25, 26.98], [-0.0, 9.11, 24.71], [-0.0, 4.5, 24.68], [-1.36, 6.81, 24.68], [1.36, 6.81, 24.68], [0.0, 6.05, 22.39], [0.0, 1.44, 22.41], [-1.37, 3.76, 22.39], [1.37, 3.76, 22.39], [-0.0, 2.95, 20.22], [-0.0, 7.62, 20.07], [1.37, 5.24, 19.99], [-1.37, 5.24, 19.99]], "relaxed_positions_A": [[0.0, 1.13, 6.88], [1.36, 3.43, 6.88], [0.0, 2.75, 9.07], [-1.36, 5.05, 9.07], [0.0, 4.36, 11.27], [-1.36, 6.66, 11.27], [-0.0, 1.37, 13.48], [1.36, 3.67, 13.45], [-0.0, 2.91, 15.61], [-1.37, 5.21, 15.68], [-0.0, -0.01, 17.94], [1.37, 2.34, 17.82], [0.0, 5.73, 6.88], [-1.36, 3.43, 6.88], [0.0, 7.35, 9.07], [1.36, 5.05, 9.07], [0.0, 8.96, 11.27], [1.36, 6.66, 11.27], [0.0, 5.97, 13.5], [-1.36, 3.67, 13.45], [0.0, 7.5, 15.6], [1.37, 5.21, 15.68], [-0.0, 4.64, 17.83], [1.36, 6.94, 17.82], [0.0, 9.03, 31.55], [0.0, 4.43, 31.56], [-1.35, 6.72, 31.57], [1.36, 6.72, 31.57], [-0.0, 5.98, 29.31], [0.0, 1.38, 29.31], [-1.37, 3.68, 29.31], [1.37, 3.68, 29.31], [-0.0, 2.93, 27.02], [0.0, 7.53, 27.02], [1.36, 5.23, 27.02], [-1.36, 5.23, 27.02], [-0.0, 9.09, 24.74], [-0.0, 4.48, 24.72], [-1.36, 6.78, 24.72], [1.36, 6.78, 24.72], [0.0, 6.04, 22.41], [-0.0, 1.43, 22.44], [-1.37, 3.74, 22.43], [1.37, 3.74, 22.43], [-0.0, 2.96, 20.24], [-0.0, 7.61, 20.11], [1.37, 5.27, 20.06], [-1.37, 5.27, 20.06]], "largest_force_eV_per_A": 0.031}, "run_times": ["structure search with the learned potential PET-MAD and D3 (48 atoms): 88 s on 16 vCPUs (AMD EPYC).", "r²SCAN+rVV10 relaxation of a slab in our DFT code, 4 runs (24 to 48 atoms): 29 to 735 s each on 16 vCPUs (AMD EPYC).", "r²SCAN+rVV10 single point of a slab in our DFT code, 3 runs (24 to 48 atoms): 38 to 237 s each on 16 vCPUs (AMD EPYC)."]}